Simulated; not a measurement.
{"formula": "VAl", "space_group": "Cmmm", "property": "magnetic ordering temperature, exchange couplings and magnons", "method": {"name": "r²SCAN linear response, with a classical Monte Carlo", "program": "The DFT code and UppASD 6.0.2"}, "notes": ["The spins are turned slightly, with all the electrons free to relax, and the energy is mapped on E = −Σ J e·e over pairs of unit vectors, so a positive J favours parallel spins.", "The Curie–Weiss temperature is much rougher than an ordering temperature, and can have the wrong sign where couplings compete.", "A coupling's neighbours are the number of such pairs that an atom of its first site has, on average.", "The remaining notes are on the crystal's structure and ground state.", "r²SCAN can give a metal moments that are too large, or that the real one lacks, and can choose the wrong order.", "r²SCAN's large moments on V made several metals' volumes over 5% too large in our tests."], "caution": "Some of these results are doubtful; see the notes after them.", "structure": {"cell": {"a": 3.479, "b": 4.114, "c": 4.062}, "sites": [["V", "2a", 0, 0, 0], ["Al", "2c", 0.5, 0, 0.5]], "relaxed_in": "r²SCAN", "starting_structure": "a calculated one from the Materials Project"}, "values": {"neel_temperature_K": 1200, "mean_field_temperature_K": 1730, "curie_weiss_temperature_K": -1760, "model_keeps_the_order": true, "magnon_bandwidth_meV": 621, "fastest_magnon_speed_km_per_s": 210, "mean_spins_with_what_they_induce_μB": {"V": 1.6}, "chief_couplings": [{"pair": "V–V", "distance_Å": 2.69, "neighbours": 4, "spins": "opposed", "J_meV": -97.0}, {"pair": "V–V", "distance_Å": 3.48, "neighbours": 2, "spins": "parallel", "J_meV": -11.5}, {"pair": "V–V", "distance_Å": 4.06, "neighbours": 2, "spins": "opposed", "J_meV": 13.5}, {"pair": "V–V", "distance_Å": 4.11, "neighbours": 2, "spins": "parallel", "J_meV": 0.27}, {"pair": "V–V", "distance_Å": 4.87, "neighbours": 8, "spins": "parallel", "J_meV": 4.6}, {"pair": "V–V", "distance_Å": 5.35, "neighbours": 4, "spins": "opposed", "J_meV": -16.9}, {"pair": "V–V", "distance_Å": 5.39, "neighbours": 4, "spins": "parallel", "J_meV": 6.4}, {"pair": "V–V", "distance_Å": 6.41, "neighbours": 4, "spins": "opposed", "J_meV": 5.8}]}, "ground_state": {"method": "r²SCAN", "program": "dft", "energy_above_hull_meV_per_atom": null, "magnetic_order": "antiferromagnetic"}, "notes_on_the_results": {"notes": ["The state that began with all its spins parallel has lost its moments, and lies 58 meV per spin above this order in r²SCAN, which is far less than parallel spins do in the model. So its spins don't follow the model, and none of these values can be relied on.", "In this calculation it is a metal.", "All of one atom's couplings add up to: V +448 meV. In such a sum each counts as positive where it favours this order. The model fades them out between 12 and 24 Å, and each sum is of the faded ones, though the chief couplings are given whole. In the model, parallel spins lie 451 meV per spin above this order, with the structure held.", "In the model this order is stable against every small turn, so no spiral, canting or other order lies lower.", "The magnons are from linear spin-wave theory without anisotropy. The long waves' speed in the slowest direction couldn't be settled. The higher magnons would be broadened by the electrons' spin flips.", "The response is on a k-mesh of 2,000 points, with a smearing of 0.1 eV.", "A metal's distant couplings converge slowly. In our test on 142 metals of up to 16 atoms, by the force theorem, a k-mesh 1.5 times as fine, with the couplings faded out by 36 Å, changed the mean-field temperature by a median 1%. It changed those stiffnesses and magnon speeds that we would give as values by a median 3%, and one in ten by over 14%, and it reversed the order's stability against small turns in 9 of the metals.", "The remaining notes are on the crystal's structure and ground state.", "The energy above the hull isn't given, since it didn't pass our checks."]}, "run_times": {"this_property": ["r²SCAN single point (4 atoms, 240 k-points, spin-polarised, light settings): 5 s on 4 vCPUs (AMD EPYC).", "r²SCAN single point with exchange couplings (4 atoms, 2,000 k-points, spin-polarised): 13 min on 4 vCPUs (Intel Xeon).", "UppASD, classical Heisenberg Monte Carlo temperature scan with the model's ground state and spin waves (2 spins and 1,960 couplings per cell, supercells of some thousands of spins): 7.8 min on 4 vCPUs (AMD EPYC).", "Together these used 85 vCPU-minutes."]}}